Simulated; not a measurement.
{"formula": "C14H20MnN2O10", "space_group": "P-1", "property": "Bader charges", "method": {"name": "r²SCAN+rVV10, with Bader's analysis of the density", "program": "our DFT code", "known_error": "In our tests on over 100 crystals, our DFT code's and VASP's mean charges of an element differed by 0.01 e in the median, and by about 0.3 e at most, in perchlorates, where our DFT code's match a calculation with all the electrons."}, "notes": ["Sites are numbered by element in the order of the structure's list, and are given only where an element's atoms differ by 0.05 e or more.", "A Bader charge is not an oxidation state: in a salt it's usually smaller, and in an alloy it also counts how the atoms share the space.", "Our own script averages the atoms' charges, and gives any maximum of the density on a bond between two like atoms of a non-metal or metalloid to those atoms.", "The remaining notes are on the crystal's structure and ground state.", "Without a U, the gap in r²SCAN+rVV10 of a compound with moments on an open d shell can be several times too narrow.", "r²SCAN+rVV10 can choose the wrong magnetic order, or give one to a crystal that really has none."], "caution": "The crystal's structure or ground state is in some doubt; see the notes after the results.", "values": {"mean_charges_e": {"N": -1.36, "H": 0.32, "Mn": 1.6, "C": 0.54, "O": -1.29}, "charges_of_unlike_sites_e": {"H1": 0.11, "H2": 0.65, "H3": 0.12, "H4": 0.64, "H5": 0.11, "H6": 0.64, "H7": 0.08, "H8": 0.11, "H9": 0.63, "H10": 0.13, "C1": 0.84, "C2": 0.44, "C3": 1.78, "C4": 0.0, "C5": -0.01, "C6": 0.29, "C7": 0.42}, "mean_basin_volumes_Å3": {"N": 11.0, "H": 3.9, "Mn": 10.0, "C": 8.9, "O": 16.5}}, "structure": {"cell": {"a": 5.345, "b": 8.487, "c": 9.933, "alpha": 105.63, "beta": 99.94, "gamma": 103.32}, "sites": [["N", "2i", 0.1396, 0.2749, 0.6188], ["H", "2i", 0.193, 0.2557, 0.8261], ["H", "2i", 0.1869, 0.3509, 0.1266], ["H", "2i", 0.225, 0.8344, 0.3533], ["H", "2i", 0.2637, 0.7905, 0.0615], ["H", "2i", 0.3254, 0.2517, 0.3108], ["H", "2i", 0.4214, 0.3116, 0.0548], ["H", "2i", 0.4338, 0.9657, 0.6188], ["H", "2i", 0.4607, 0.3986, 0.7989], ["H", "2i", 0.4804, 0.9684, 0.1388], ["H", "2i", 0.4986, 0.3765, 0.5784], ["Mn", "1a", 0, 0, 0], ["C", "2i", 0.0736, 0.8694, 0.6804], ["C", "2i", 0.1179, 0.8197, 0.4344], ["C", "2i", 0.1301, 0.4973, 0.84], ["C", "2i", 0.1968, 0.2307, 0.3811], ["C", "2i", 0.2273, 0.891, 0.5793], ["C", "2i", 0.2451, 0.3531, 0.7745], ["C", "2i", 0.294, 0.3004, 0.5273], ["O", "2i", 0.09, 0.5016, 0.226], ["O", "2i", 0.1752, 0.9379, 0.8167], ["O", "2i", 0.2533, 0.2575, 0.0741], ["O", "2i", 0.2712, 0.6009, 0.9606], ["O", "2i", 0.2898, 0.9099, 0.1217]], "relaxed_in": "r²SCAN+rVV10", "starting_structure": "a measured one from the Crystallography Open Database"}, "ground_state": {"method": "r²SCAN+rVV10", "program": "our DFT code", "energy_above_hull_meV_per_atom": 147, "magnetic_order": "ferromagnetic", "kind_of_order_is_decided_in_this_method": false}, "notes_on_the_results": {"notes": ["The basins leave out 2% of the cell, where the density is under 0.001 electrons per bohr³.", "The remaining notes are on the crystal's structure and ground state.", "Its volume ends 7% smaller and its cell's b ends 6% shorter than in the measured structure from which it began. The calculation leaves out thermal and zero-point expansion.", "The magnetic order is undecided, since the lowest states are too close to rank with confidence.", "The gap depends on the order: in r²SCAN+rVV10 and on the same k-points, another state, with opposed spins and no net moment, has a gap that is 0.11 eV wider."]}, "run_times": {"this_property": ["Our DFT code, r²SCAN+rVV10 single point with Bader charges (47 atoms, 128 k-points, spin-polarised): 95 s on 16 vCPUs (AMD EPYC)."]}}